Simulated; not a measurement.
{"formula": "Mg2Au2Sn", "space_group": "P4/mbm", "property": "plasma frequency and Fermi velocity", "method": {"name": "r²SCAN", "program": "The DFT code and BoltzTraP2 26.3.1", "known_error": "In our tests on 28 metals, its plasma frequencies missed the measured ones by 13% in the median and were mostly too high, most of all in the magnets Fe and FeSn, at 1.7 and 2.6 times the measured."}, "notes": ["BoltzTraP2 interpolated the bands from 1755 irreducible k-points. The sums over the Fermi surface are at 300 K, without spin–orbit coupling. The plasma frequency is Drude's, unscreened. All electrons are taken to have one mean free path λ, which isn't calculated. Correlations that make electrons heavier are left out."], "values": {"plasma_frequency_eV": 6.84, "rms_fermi_velocity_1e5_m_per_s": 11.3, "resistivity_times_mean_free_path_1e-16_ohm_m2": 12.4, "lowest_plasma_frequency_eV": 6.63, "highest_plasma_frequency_eV": 7.23, "resistivity_times_mean_free_path_along_best_axis_1e-16_ohm_m2": 11.3, "resistivity_times_mean_free_path_along_worst_axis_1e-16_ohm_m2": 13.1}, "structure": {"cell": {"a": 7.747, "c": 3.249}, "sites": [["Mg", "4g", 0.1594, 0.6594, 0], ["Au", "4h", 0.3641, 0.8641, 0.5], ["Sn", "2b", 0, 0, 0.5]], "relaxed_in": "r²SCAN", "starting_structure": "a calculated one from the Alexandria database"}, "ground_state": {"method": "r²SCAN", "program": "dft", "energy_above_hull_meV_per_atom": 90, "magnetic_order": "none"}, "notes_on_the_results": {"notes": ["The plasma frequency is 6.63 eV in the ab plane and 7.23 along c, with a root mean square of 6.84. On their own k-mesh, these sums have 0.28 states per eV and atom at the Fermi level.", "The resistivity times λ is 13.1 × 10⁻¹⁶ Ω m² in the ab plane and 11.3 along c, with a harmonic mean of 12.4."]}, "run_times": {"this_property": ["r²SCAN single point with band energies (10 atoms, 216 k-points, bands at 54 k-points): 21 s on 4 vCPUs (Intel Xeon).", "r²SCAN single point with band energies, 9 runs (10 atoms, 216 k-points): from 11 s (bands at 280 k-points) to 57 s (bands at 320 k-points) on 16 vCPUs, summing to 3.7 min.", "BoltzTraP2, band interpolation and Boltzmann transport, 5 runs (10 atoms, 7 bands): from 13 s (120 irreducible k-points) to 32 s (1,755 irreducible k-points) on 4 vCPUs (AMD EPYC), summing to 93 s.", "Together these used 67 vCPU-minutes."]}}